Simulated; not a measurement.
{"series": "the Ge vacancy in a stack of SiO₂ on strained Si₀.₅Ge₀.₅(001), by its depth at interface 1, strained Si₀.₅Ge₀.₅(001) under SiO₂", "what_changes": "its depth, and with it the local bonds and strain, and the potential of any built-in field, which in a glass is an accident of this small cell", "about": "These values are gathered from the members' own records, and the series may have further members that aren't given here. A pair of members is compared in the methods that have both. The methods disagree on it if two put it in opposite orders, each by more than any stated margin, and it's otherwise too close to tell if one is within that margin. Signs are counted likewise. A percentage is null where the mean size is within the margin. Agreement between methods doesn't show that they're right.", "quantities": [{"quantity": "the level +1/0, in eV over the valence edge of Si₀.₅Ge₀.₅", "methods_and_checks": ["Plane-wave PAW DFT, with waves that fade out about a cutoff of 510 eV and end at 561, the one k-point (¼, ¼, ¼) and 0.01 eV of Gaussian smearing. The meta-GGA r²SCAN and the screened hybrid HSE06 each relaxed all the atoms, at a fixed lattice. Each cell is a periodic stack of 200 to 350 atoms or so, and a charge's images are corrected for in a model of layered dielectrics. Each charge has the lowest form that a search found near that site with the charge kept at the defect. Where a level lies outside the stack's gap, one of its charges is only metastable, and may lie several eV over a form that gives its carrier to the bands. A layer's band edges are calculated apart, in the same functional on a k-mesh, and lined up by the potential at its inner atoms. They are the bulk material's, and lack a thin layer's confinement, though a monolayer's are those of the lone sheet. A crystal's have r²SCAN's shift from spin–orbit coupling, which nothing else has, and a glass's lie in the tails of its bands. Against 10 measured levels of dangling bonds at Si and SiC under SiO₂, HSE06 was 0.58 eV off on average (28% of the gap). That failed our check, as it did no better between like cases than predicting no change. On Si its +1/0 levels were on average 0.31 eV too low (28%), and its 0/−1 levels 0.13 eV too high (12%). On SiC those of a C adatom over a second-layer C, which may not be the measured centre, were 2.01 eV too high (62%). Against 46 measured levels of main-group defects in bulk crystals, placed in the middle of such stacks' channels, HSE06 gave a value for 43, and was 0.13 eV off on average (7% of the gap). That missed our marks, but beat predicting no change between like cases. Against 24 measured levels of transition metals placed likewise, HSE06 was 0.18 eV off on average (13% of the gap). That passed our check. Against 9 measured levels in insulators, which are less surely assigned, HSE06 gave a value for 7, and was 0.54 eV off on average (8% of the insulator's calculated gap), mostly too low. That missed our marks, but beat predicting no change between like cases. Against 36 measured valence offsets at insulators, HSE06 was 0.73 eV off on average (36% of their size), mostly too low. That missed our marks, but beat predicting no change between like cases. HSE06's isotropic hyperfine couplings were a median of 22% from 9 measured ones. That missed our marks, but beat predicting no change between like cases. On SiO₂ on strained Si₀.₅Ge₀.₅(001): The disorder of so small a cell leaves a built-in field of about 0.5 V/nm in the film, in HSE06, which shifts its levels with depth."], "members": [{"member": "9.1 Å into the Si₀.₅Ge₀.₅ from interface 2, strained Si₀.₅Ge₀.₅(001) under SiO₂ (at Ge52, which was bonded to two Ge and two Si)", "note": "In r²SCAN charge −2 lies 0.16 eV lower, by its relaxation alone, once the defect has moved to a site nearby, which isn't counted here. A cell of twice the area moves HSE06's energy of charge −1 by +0.18 eV and −2 by +0.25 eV, so the values aren't converged to better than that.", "HSE06": -0.35, "HISS": -0.08, "r²SCAN": -0.44}, {"member": "6.4 Å into the Si₀.₅Ge₀.₅ from interface 1, strained Si₀.₅Ge₀.₅(001) under SiO₂ (at Ge71, which was bonded to two Ge and two Si)", "note": "In r²SCAN charge +1 lies 0.48 eV lower, by its relaxation alone, once the defect has moved to a site nearby, which isn't counted here. In r²SCAN charge 0 lies 0.35 eV lower, by its relaxation alone, once the defect has moved to a site nearby, which isn't counted here. In r²SCAN charge −1 lies 0.30 eV lower, by its relaxation alone, once the defect has moved to a site nearby, which isn't counted here. In r²SCAN charge −2 lies 0.37 eV lower, by its relaxation alone, once the defect has moved to a site nearby, which isn't counted here. In HSE06's charge −4 a neighbouring Ge has moved into the vacant site and left its own, which makes another defect. So a level between such a charge and another joins two different defects. In charge −4 the atoms ended in different forms in HSE06 and r²SCAN, so part of their difference is one of structure."}, {"member": "4.9 Å into the Si₀.₅Ge₀.₅ from interface 1, strained Si₀.₅Ge₀.₅(001) under SiO₂ (at Ge77, which was bonded to two Ge and two Si)", "note": "In HSE06's charge −2 every held start rebonded, so that the defect left the site at which it was made, or spread into the glass. A level to a charge that stayed includes that rearrangement, which needn't be undone when the carrier returns. In HSE06's charge −2 the defect's rebonding has left Ge67 short of a bond, about 6 Å away and 6.4 Å into the Si₀.₅Ge₀.₅ from interface 1, strained Si₀.₅Ge₀.₅(001) under SiO₂. In HSE06's charge −2 the defect's rebonding has left Ge84 short of a bond, about 4 Å away and 3.9 Å into the Si₀.₅Ge₀.₅ from interface 1, strained Si₀.₅Ge₀.₅(001) under SiO₂. A carrier on such an atom counts as staying at the defect, but the place given and the model of the images don't follow it there. A cell of twice the area moves HSE06's energy of charge −2 by +0.21 eV, so the values aren't converged to better than that.", "HSE06": -0.39, "HISS": -0.08, "TASK": -0.6, "r²SCAN": -0.51}]}, {"quantity": "the level 0/−1, in eV over the valence edge of Si₀.₅Ge₀.₅", "methods_and_checks": ["Plane-wave PAW DFT, with waves that fade out about a cutoff of 510 eV and end at 561, the one k-point (¼, ¼, ¼) and 0.01 eV of Gaussian smearing. The meta-GGA r²SCAN and the screened hybrid HSE06 each relaxed all the atoms, at a fixed lattice. Each cell is a periodic stack of 200 to 350 atoms or so, and a charge's images are corrected for in a model of layered dielectrics. Each charge has the lowest form that a search found near that site with the charge kept at the defect. Where a level lies outside the stack's gap, one of its charges is only metastable, and may lie several eV over a form that gives its carrier to the bands. A layer's band edges are calculated apart, in the same functional on a k-mesh, and lined up by the potential at its inner atoms. They are the bulk material's, and lack a thin layer's confinement, though a monolayer's are those of the lone sheet. A crystal's have r²SCAN's shift from spin–orbit coupling, which nothing else has, and a glass's lie in the tails of its bands. Against 10 measured levels of dangling bonds at Si and SiC under SiO₂, HSE06 was 0.58 eV off on average (28% of the gap). That failed our check, as it did no better between like cases than predicting no change. On Si its +1/0 levels were on average 0.31 eV too low (28%), and its 0/−1 levels 0.13 eV too high (12%). On SiC those of a C adatom over a second-layer C, which may not be the measured centre, were 2.01 eV too high (62%). Against 46 measured levels of main-group defects in bulk crystals, placed in the middle of such stacks' channels, HSE06 gave a value for 43, and was 0.13 eV off on average (7% of the gap). That missed our marks, but beat predicting no change between like cases. Against 24 measured levels of transition metals placed likewise, HSE06 was 0.18 eV off on average (13% of the gap). That passed our check. Against 9 measured levels in insulators, which are less surely assigned, HSE06 gave a value for 7, and was 0.54 eV off on average (8% of the insulator's calculated gap), mostly too low. That missed our marks, but beat predicting no change between like cases. Against 36 measured valence offsets at insulators, HSE06 was 0.73 eV off on average (36% of their size), mostly too low. That missed our marks, but beat predicting no change between like cases. HSE06's isotropic hyperfine couplings were a median of 22% from 9 measured ones. That missed our marks, but beat predicting no change between like cases. On SiO₂ on strained Si₀.₅Ge₀.₅(001): The disorder of so small a cell leaves a built-in field of about 0.5 V/nm in the film, in HSE06, which shifts its levels with depth."], "members": [{"member": "9.1 Å into the Si₀.₅Ge₀.₅ from interface 2, strained Si₀.₅Ge₀.₅(001) under SiO₂ (at Ge52, which was bonded to two Ge and two Si)", "note": "In r²SCAN charge −2 lies 0.16 eV lower, by its relaxation alone, once the defect has moved to a site nearby, which isn't counted here. A cell of twice the area moves HSE06's energy of charge −1 by +0.18 eV and −2 by +0.25 eV, so the values aren't converged to better than that.", "HSE06": 0.15, "HISS": 0.34, "TASK": 0.05, "r²SCAN": -0.06}, {"member": "6.4 Å into the Si₀.₅Ge₀.₅ from interface 1, strained Si₀.₅Ge₀.₅(001) under SiO₂ (at Ge71, which was bonded to two Ge and two Si)", "note": "In r²SCAN charge +1 lies 0.48 eV lower, by its relaxation alone, once the defect has moved to a site nearby, which isn't counted here. In r²SCAN charge 0 lies 0.35 eV lower, by its relaxation alone, once the defect has moved to a site nearby, which isn't counted here. In r²SCAN charge −1 lies 0.30 eV lower, by its relaxation alone, once the defect has moved to a site nearby, which isn't counted here. In r²SCAN charge −2 lies 0.37 eV lower, by its relaxation alone, once the defect has moved to a site nearby, which isn't counted here. In HSE06's charge −4 a neighbouring Ge has moved into the vacant site and left its own, which makes another defect. So a level between such a charge and another joins two different defects. In charge −4 the atoms ended in different forms in HSE06 and r²SCAN, so part of their difference is one of structure.", "HSE06": 0.19, "HISS": 0.4, "TASK": 0.09, "r²SCAN": -0.03}, {"member": "4.9 Å into the Si₀.₅Ge₀.₅ from interface 1, strained Si₀.₅Ge₀.₅(001) under SiO₂ (at Ge77, which was bonded to two Ge and two Si)", "note": "In HSE06's charge −2 every held start rebonded, so that the defect left the site at which it was made, or spread into the glass. A level to a charge that stayed includes that rearrangement, which needn't be undone when the carrier returns. In HSE06's charge −2 the defect's rebonding has left Ge67 short of a bond, about 6 Å away and 6.4 Å into the Si₀.₅Ge₀.₅ from interface 1, strained Si₀.₅Ge₀.₅(001) under SiO₂. In HSE06's charge −2 the defect's rebonding has left Ge84 short of a bond, about 4 Å away and 3.9 Å into the Si₀.₅Ge₀.₅ from interface 1, strained Si₀.₅Ge₀.₅(001) under SiO₂. A carrier on such an atom counts as staying at the defect, but the place given and the model of the images don't follow it there. A cell of twice the area moves HSE06's energy of charge −2 by +0.21 eV, so the values aren't converged to better than that.", "HSE06": 0.07, "HISS": 0.24, "TASK": -0.06, "r²SCAN": -0.13}, {"member": "3.7 Å into the Si₀.₅Ge₀.₅ from interface 1, strained Si₀.₅Ge₀.₅(001) under SiO₂ (at Ge86, which was bonded to three Si and one Ge)", "HSE06": 0.57, "HISS": 0.78, "TASK": 0.4, "r²SCAN": 0.29}, {"member": "2.1 Å into the Si₀.₅Ge₀.₅ from interface 1, strained Si₀.₅Ge₀.₅(001) under SiO₂ (at Ge95, which was bonded to two Ge and two Si)", "note": "In HSE06's charge 0, −1 and −2 a neighbouring Si has moved into the vacant site and left its own, which makes another defect. In HSE06 these atoms have left their sites in the clean stack, by up to 2.2 Å: in charge 0 and −1, O208. The energies and levels of such a charge include that rearrangement. In HSE06's charge 0 and −1 the defect's rebonding has left Si99 short of a bond, about 4 Å away and 0.9 Å into the Si₀.₅Ge₀.₅ from interface 1, strained Si₀.₅Ge₀.₅(001) under SiO₂. In charge −1 an unpaired electron is centred there. In HSE06's charge −2 the defect's rebonding has left Ge82 short of a bond, about 5 Å away and 3.3 Å into the Si₀.₅Ge₀.₅ from interface 1, strained Si₀.₅Ge₀.₅(001) under SiO₂. A carrier on such an atom counts as staying at the defect, but the place given and the model of the images don't follow it there. ", "HSE06": 0.23, "HISS": 0.35, "TASK": -0.05, "r²SCAN": -0.02}], "agreement": {"margin": 0.05, "HISS against HSE06": {"on_each_member's_sign": {"agree": 5, "disagree": 0}, "on_each_pair's_order": {"agree": 7, "disagree": 0, "too_close_to_tell": 3}, "mean_difference": 0.18, "mean_absolute_difference_as_percent_of_the_mean_size": 74.4, "mean_absolute_difference_in_changes_between_members_as_percent_of_their_mean_size": 20.4}, "TASK against HSE06": {"on_each_member's_sign": {"agree": 2, "disagree": 1, "too_close_to_tell": 2}, "on_each_pair's_order": {"agree": 6, "disagree": 1, "too_close_to_tell": 3}, "mean_difference": -0.156, "mean_absolute_difference_as_percent_of_the_mean_size": 64.5, "mean_absolute_difference_in_changes_between_members_as_percent_of_their_mean_size": 39.8}, "r²SCAN against HSE06": {"on_each_member's_sign": {"agree": 1, "disagree": 2, "too_close_to_tell": 2}, "on_each_pair's_order": {"agree": 7, "disagree": 0, "too_close_to_tell": 3}, "mean_difference": -0.232, "mean_absolute_difference_as_percent_of_the_mean_size": 95.9, "mean_absolute_difference_in_changes_between_members_as_percent_of_their_mean_size": 18.5}}}, {"quantity": "the level −1/−2, in eV over the valence edge of Si₀.₅Ge₀.₅", "methods_and_checks": ["Plane-wave PAW DFT, with waves that fade out about a cutoff of 510 eV and end at 561, the one k-point (¼, ¼, ¼) and 0.01 eV of Gaussian smearing. The meta-GGA r²SCAN and the screened hybrid HSE06 each relaxed all the atoms, at a fixed lattice. Each cell is a periodic stack of 200 to 350 atoms or so, and a charge's images are corrected for in a model of layered dielectrics. Each charge has the lowest form that a search found near that site with the charge kept at the defect. Where a level lies outside the stack's gap, one of its charges is only metastable, and may lie several eV over a form that gives its carrier to the bands. A layer's band edges are calculated apart, in the same functional on a k-mesh, and lined up by the potential at its inner atoms. They are the bulk material's, and lack a thin layer's confinement, though a monolayer's are those of the lone sheet. A crystal's have r²SCAN's shift from spin–orbit coupling, which nothing else has, and a glass's lie in the tails of its bands. Against 10 measured levels of dangling bonds at Si and SiC under SiO₂, HSE06 was 0.58 eV off on average (28% of the gap). That failed our check, as it did no better between like cases than predicting no change. On Si its +1/0 levels were on average 0.31 eV too low (28%), and its 0/−1 levels 0.13 eV too high (12%). On SiC those of a C adatom over a second-layer C, which may not be the measured centre, were 2.01 eV too high (62%). Against 46 measured levels of main-group defects in bulk crystals, placed in the middle of such stacks' channels, HSE06 gave a value for 43, and was 0.13 eV off on average (7% of the gap). That missed our marks, but beat predicting no change between like cases. Against 24 measured levels of transition metals placed likewise, HSE06 was 0.18 eV off on average (13% of the gap). That passed our check. Against 9 measured levels in insulators, which are less surely assigned, HSE06 gave a value for 7, and was 0.54 eV off on average (8% of the insulator's calculated gap), mostly too low. That missed our marks, but beat predicting no change between like cases. Against 36 measured valence offsets at insulators, HSE06 was 0.73 eV off on average (36% of their size), mostly too low. That missed our marks, but beat predicting no change between like cases. HSE06's isotropic hyperfine couplings were a median of 22% from 9 measured ones. That missed our marks, but beat predicting no change between like cases. On SiO₂ on strained Si₀.₅Ge₀.₅(001): The disorder of so small a cell leaves a built-in field of about 0.5 V/nm in the film, in HSE06, which shifts its levels with depth."], "members": [{"member": "9.1 Å into the Si₀.₅Ge₀.₅ from interface 2, strained Si₀.₅Ge₀.₅(001) under SiO₂ (at Ge52, which was bonded to two Ge and two Si)", "note": "In r²SCAN charge −2 lies 0.16 eV lower, by its relaxation alone, once the defect has moved to a site nearby, which isn't counted here. A cell of twice the area moves HSE06's energy of charge −1 by +0.18 eV and −2 by +0.25 eV, so the values aren't converged to better than that.", "HSE06": 0.5, "HISS": 0.81, "TASK": 0.33, "r²SCAN": 0.34}, {"member": "6.4 Å into the Si₀.₅Ge₀.₅ from interface 1, strained Si₀.₅Ge₀.₅(001) under SiO₂ (at Ge71, which was bonded to two Ge and two Si)", "note": "In r²SCAN charge +1 lies 0.48 eV lower, by its relaxation alone, once the defect has moved to a site nearby, which isn't counted here. In r²SCAN charge 0 lies 0.35 eV lower, by its relaxation alone, once the defect has moved to a site nearby, which isn't counted here. In r²SCAN charge −1 lies 0.30 eV lower, by its relaxation alone, once the defect has moved to a site nearby, which isn't counted here. In r²SCAN charge −2 lies 0.37 eV lower, by its relaxation alone, once the defect has moved to a site nearby, which isn't counted here. In HSE06's charge −4 a neighbouring Ge has moved into the vacant site and left its own, which makes another defect. So a level between such a charge and another joins two different defects. In charge −4 the atoms ended in different forms in HSE06 and r²SCAN, so part of their difference is one of structure.", "HSE06": 0.5, "HISS": 0.79, "r²SCAN": 0.32}, {"member": "4.9 Å into the Si₀.₅Ge₀.₅ from interface 1, strained Si₀.₅Ge₀.₅(001) under SiO₂ (at Ge77, which was bonded to two Ge and two Si)", "note": "In HSE06's charge −2 every held start rebonded, so that the defect left the site at which it was made, or spread into the glass. A level to a charge that stayed includes that rearrangement, which needn't be undone when the carrier returns. In HSE06's charge −2 the defect's rebonding has left Ge67 short of a bond, about 6 Å away and 6.4 Å into the Si₀.₅Ge₀.₅ from interface 1, strained Si₀.₅Ge₀.₅(001) under SiO₂. In HSE06's charge −2 the defect's rebonding has left Ge84 short of a bond, about 4 Å away and 3.9 Å into the Si₀.₅Ge₀.₅ from interface 1, strained Si₀.₅Ge₀.₅(001) under SiO₂. A carrier on such an atom counts as staying at the defect, but the place given and the model of the images don't follow it there. A cell of twice the area moves HSE06's energy of charge −2 by +0.21 eV, so the values aren't converged to better than that.", "HSE06": 0.23, "TASK": 0.1, "r²SCAN": 0.07}, {"member": "3.7 Å into the Si₀.₅Ge₀.₅ from interface 1, strained Si₀.₅Ge₀.₅(001) under SiO₂ (at Ge86, which was bonded to three Si and one Ge)", "HSE06": 0.72, "HISS": 1.05, "TASK": 0.55, "r²SCAN": 0.49}, {"member": "2.1 Å into the Si₀.₅Ge₀.₅ from interface 1, strained Si₀.₅Ge₀.₅(001) under SiO₂ (at Ge95, which was bonded to two Ge and two Si)", "note": "In HSE06's charge 0, −1 and −2 a neighbouring Si has moved into the vacant site and left its own, which makes another defect. In HSE06 these atoms have left their sites in the clean stack, by up to 2.2 Å: in charge 0 and −1, O208. The energies and levels of such a charge include that rearrangement. In HSE06's charge 0 and −1 the defect's rebonding has left Si99 short of a bond, about 4 Å away and 0.9 Å into the Si₀.₅Ge₀.₅ from interface 1, strained Si₀.₅Ge₀.₅(001) under SiO₂. In charge −1 an unpaired electron is centred there. In HSE06's charge −2 the defect's rebonding has left Ge82 short of a bond, about 5 Å away and 3.3 Å into the Si₀.₅Ge₀.₅ from interface 1, strained Si₀.₅Ge₀.₅(001) under SiO₂. A carrier on such an atom counts as staying at the defect, but the place given and the model of the images don't follow it there. ", "HSE06": 0.61, "HISS": 1.11, "TASK": 0.33, "r²SCAN": 0.39}]}, {"quantity": "the level −2/−3, in eV over the valence edge of Si₀.₅Ge₀.₅", "methods_and_checks": ["Plane-wave PAW DFT, with waves that fade out about a cutoff of 510 eV and end at 561, the one k-point (¼, ¼, ¼) and 0.01 eV of Gaussian smearing. The meta-GGA r²SCAN and the screened hybrid HSE06 each relaxed all the atoms, at a fixed lattice. Each cell is a periodic stack of 200 to 350 atoms or so, and a charge's images are corrected for in a model of layered dielectrics. Each charge has the lowest form that a search found near that site with the charge kept at the defect. Where a level lies outside the stack's gap, one of its charges is only metastable, and may lie several eV over a form that gives its carrier to the bands. A layer's band edges are calculated apart, in the same functional on a k-mesh, and lined up by the potential at its inner atoms. They are the bulk material's, and lack a thin layer's confinement, though a monolayer's are those of the lone sheet. A crystal's have r²SCAN's shift from spin–orbit coupling, which nothing else has, and a glass's lie in the tails of its bands. Against 10 measured levels of dangling bonds at Si and SiC under SiO₂, HSE06 was 0.58 eV off on average (28% of the gap). That failed our check, as it did no better between like cases than predicting no change. On Si its +1/0 levels were on average 0.31 eV too low (28%), and its 0/−1 levels 0.13 eV too high (12%). On SiC those of a C adatom over a second-layer C, which may not be the measured centre, were 2.01 eV too high (62%). Against 46 measured levels of main-group defects in bulk crystals, placed in the middle of such stacks' channels, HSE06 gave a value for 43, and was 0.13 eV off on average (7% of the gap). That missed our marks, but beat predicting no change between like cases. Against 24 measured levels of transition metals placed likewise, HSE06 was 0.18 eV off on average (13% of the gap). That passed our check. Against 9 measured levels in insulators, which are less surely assigned, HSE06 gave a value for 7, and was 0.54 eV off on average (8% of the insulator's calculated gap), mostly too low. That missed our marks, but beat predicting no change between like cases. Against 36 measured valence offsets at insulators, HSE06 was 0.73 eV off on average (36% of their size), mostly too low. That missed our marks, but beat predicting no change between like cases. HSE06's isotropic hyperfine couplings were a median of 22% from 9 measured ones. That missed our marks, but beat predicting no change between like cases. On SiO₂ on strained Si₀.₅Ge₀.₅(001): The disorder of so small a cell leaves a built-in field of about 0.5 V/nm in the film, in HSE06, which shifts its levels with depth."], "members": [{"member": "9.1 Å into the Si₀.₅Ge₀.₅ from interface 2, strained Si₀.₅Ge₀.₅(001) under SiO₂ (at Ge52, which was bonded to two Ge and two Si)", "note": "In r²SCAN charge −2 lies 0.16 eV lower, by its relaxation alone, once the defect has moved to a site nearby, which isn't counted here. A cell of twice the area moves HSE06's energy of charge −1 by +0.18 eV and −2 by +0.25 eV, so the values aren't converged to better than that.", "HSE06": 1.0, "HISS": 1.24, "TASK": 1.13, "r²SCAN": 0.77}, {"member": "6.4 Å into the Si₀.₅Ge₀.₅ from interface 1, strained Si₀.₅Ge₀.₅(001) under SiO₂ (at Ge71, which was bonded to two Ge and two Si)", "note": "In r²SCAN charge +1 lies 0.48 eV lower, by its relaxation alone, once the defect has moved to a site nearby, which isn't counted here. In r²SCAN charge 0 lies 0.35 eV lower, by its relaxation alone, once the defect has moved to a site nearby, which isn't counted here. In r²SCAN charge −1 lies 0.30 eV lower, by its relaxation alone, once the defect has moved to a site nearby, which isn't counted here. In r²SCAN charge −2 lies 0.37 eV lower, by its relaxation alone, once the defect has moved to a site nearby, which isn't counted here. In HSE06's charge −4 a neighbouring Ge has moved into the vacant site and left its own, which makes another defect. So a level between such a charge and another joins two different defects. In charge −4 the atoms ended in different forms in HSE06 and r²SCAN, so part of their difference is one of structure.", "HSE06": 0.97, "HISS": 1.23, "TASK": 0.97, "r²SCAN": 0.74}], "agreement": {"margin": 0.05, "HISS against HSE06": {"on_each_member's_sign": {"agree": 2, "disagree": 0}, "on_each_pair's_order": {"agree": 0, "disagree": 0, "too_close_to_tell": 1}, "mean_difference": 0.25, "mean_absolute_difference_as_percent_of_the_mean_size": 25.4, "mean_absolute_difference_in_changes_between_members_as_percent_of_their_mean_size": null}, "TASK against HSE06": {"on_each_member's_sign": {"agree": 2, "disagree": 0}, "on_each_pair's_order": {"agree": 0, "disagree": 0, "too_close_to_tell": 1}, "mean_difference": 0.065, "mean_absolute_difference_as_percent_of_the_mean_size": 6.6, "mean_absolute_difference_in_changes_between_members_as_percent_of_their_mean_size": null}, "r²SCAN against HSE06": {"on_each_member's_sign": {"agree": 2, "disagree": 0}, "on_each_pair's_order": {"agree": 0, "disagree": 0, "too_close_to_tell": 1}, "mean_difference": -0.23, "mean_absolute_difference_as_percent_of_the_mean_size": 23.4, "mean_absolute_difference_in_changes_between_members_as_percent_of_their_mean_size": null}}}, {"quantity": "the level −3/−4, in eV over the valence edge of Si₀.₅Ge₀.₅", "methods_and_checks": ["Plane-wave PAW DFT, with waves that fade out about a cutoff of 510 eV and end at 561, the one k-point (¼, ¼, ¼) and 0.01 eV of Gaussian smearing. The meta-GGA r²SCAN and the screened hybrid HSE06 each relaxed all the atoms, at a fixed lattice. Each cell is a periodic stack of 200 to 350 atoms or so, and a charge's images are corrected for in a model of layered dielectrics. Each charge has the lowest form that a search found near that site with the charge kept at the defect. Where a level lies outside the stack's gap, one of its charges is only metastable, and may lie several eV over a form that gives its carrier to the bands. A layer's band edges are calculated apart, in the same functional on a k-mesh, and lined up by the potential at its inner atoms. They are the bulk material's, and lack a thin layer's confinement, though a monolayer's are those of the lone sheet. A crystal's have r²SCAN's shift from spin–orbit coupling, which nothing else has, and a glass's lie in the tails of its bands. Against 10 measured levels of dangling bonds at Si and SiC under SiO₂, HSE06 was 0.58 eV off on average (28% of the gap). That failed our check, as it did no better between like cases than predicting no change. On Si its +1/0 levels were on average 0.31 eV too low (28%), and its 0/−1 levels 0.13 eV too high (12%). On SiC those of a C adatom over a second-layer C, which may not be the measured centre, were 2.01 eV too high (62%). Against 46 measured levels of main-group defects in bulk crystals, placed in the middle of such stacks' channels, HSE06 gave a value for 43, and was 0.13 eV off on average (7% of the gap). That missed our marks, but beat predicting no change between like cases. Against 24 measured levels of transition metals placed likewise, HSE06 was 0.18 eV off on average (13% of the gap). That passed our check. Against 9 measured levels in insulators, which are less surely assigned, HSE06 gave a value for 7, and was 0.54 eV off on average (8% of the insulator's calculated gap), mostly too low. That missed our marks, but beat predicting no change between like cases. Against 36 measured valence offsets at insulators, HSE06 was 0.73 eV off on average (36% of their size), mostly too low. That missed our marks, but beat predicting no change between like cases. HSE06's isotropic hyperfine couplings were a median of 22% from 9 measured ones. That missed our marks, but beat predicting no change between like cases. On SiO₂ on strained Si₀.₅Ge₀.₅(001): The disorder of so small a cell leaves a built-in field of about 0.5 V/nm in the film, in HSE06, which shifts its levels with depth."], "members": [{"member": "9.1 Å into the Si₀.₅Ge₀.₅ from interface 2, strained Si₀.₅Ge₀.₅(001) under SiO₂ (at Ge52, which was bonded to two Ge and two Si)", "note": "In r²SCAN charge −2 lies 0.16 eV lower, by its relaxation alone, once the defect has moved to a site nearby, which isn't counted here. A cell of twice the area moves HSE06's energy of charge −1 by +0.18 eV and −2 by +0.25 eV, so the values aren't converged to better than that.", "HSE06": 1.29, "HISS": 1.64, "TASK": 1.32, "r²SCAN": 1.05}, {"member": "6.4 Å into the Si₀.₅Ge₀.₅ from interface 1, strained Si₀.₅Ge₀.₅(001) under SiO₂ (at Ge71, which was bonded to two Ge and two Si)", "note": "In r²SCAN charge +1 lies 0.48 eV lower, by its relaxation alone, once the defect has moved to a site nearby, which isn't counted here. In r²SCAN charge 0 lies 0.35 eV lower, by its relaxation alone, once the defect has moved to a site nearby, which isn't counted here. In r²SCAN charge −1 lies 0.30 eV lower, by its relaxation alone, once the defect has moved to a site nearby, which isn't counted here. In r²SCAN charge −2 lies 0.37 eV lower, by its relaxation alone, once the defect has moved to a site nearby, which isn't counted here. In HSE06's charge −4 a neighbouring Ge has moved into the vacant site and left its own, which makes another defect. So a level between such a charge and another joins two different defects. In charge −4 the atoms ended in different forms in HSE06 and r²SCAN, so part of their difference is one of structure.", "HSE06": 1.22, "HISS": 1.55, "TASK": 1.22}]}, {"quantity": "the formation energy of charge +1, in eV, with atoms exchanged with their elements and the Fermi level at the valence edge of Si₀.₅Ge₀.₅", "methods_and_checks": ["Plane-wave PAW DFT, with waves that fade out about a cutoff of 510 eV and end at 561, the one k-point (¼, ¼, ¼) and 0.01 eV of Gaussian smearing. The meta-GGA r²SCAN and the screened hybrid HSE06 each relaxed all the atoms, at a fixed lattice. Each cell is a periodic stack of 200 to 350 atoms or so, and a charge's images are corrected for in a model of layered dielectrics. Each charge has the lowest form that a search found near that site with the charge kept at the defect. Where a level lies outside the stack's gap, one of its charges is only metastable, and may lie several eV over a form that gives its carrier to the bands. A layer's band edges are calculated apart, in the same functional on a k-mesh, and lined up by the potential at its inner atoms. They are the bulk material's, and lack a thin layer's confinement, though a monolayer's are those of the lone sheet. A crystal's have r²SCAN's shift from spin–orbit coupling, which nothing else has, and a glass's lie in the tails of its bands. Against 10 measured levels of dangling bonds at Si and SiC under SiO₂, HSE06 was 0.58 eV off on average (28% of the gap). That failed our check, as it did no better between like cases than predicting no change. On Si its +1/0 levels were on average 0.31 eV too low (28%), and its 0/−1 levels 0.13 eV too high (12%). On SiC those of a C adatom over a second-layer C, which may not be the measured centre, were 2.01 eV too high (62%). Against 46 measured levels of main-group defects in bulk crystals, placed in the middle of such stacks' channels, HSE06 gave a value for 43, and was 0.13 eV off on average (7% of the gap). That missed our marks, but beat predicting no change between like cases. Against 24 measured levels of transition metals placed likewise, HSE06 was 0.18 eV off on average (13% of the gap). That passed our check. Against 9 measured levels in insulators, which are less surely assigned, HSE06 gave a value for 7, and was 0.54 eV off on average (8% of the insulator's calculated gap), mostly too low. That missed our marks, but beat predicting no change between like cases. Against 36 measured valence offsets at insulators, HSE06 was 0.73 eV off on average (36% of their size), mostly too low. That missed our marks, but beat predicting no change between like cases. HSE06's isotropic hyperfine couplings were a median of 22% from 9 measured ones. That missed our marks, but beat predicting no change between like cases. On SiO₂ on strained Si₀.₅Ge₀.₅(001): The disorder of so small a cell leaves a built-in field of about 0.5 V/nm in the film, in HSE06, which shifts its levels with depth."], "members": [{"member": "9.1 Å into the Si₀.₅Ge₀.₅ from interface 2, strained Si₀.₅Ge₀.₅(001) under SiO₂ (at Ge52, which was bonded to two Ge and two Si)", "note": "In r²SCAN charge −2 lies 0.16 eV lower, by its relaxation alone, once the defect has moved to a site nearby, which isn't counted here. A cell of twice the area moves HSE06's energy of charge −1 by +0.18 eV and −2 by +0.25 eV, so the values aren't converged to better than that.", "HSE06": 3.8, "HISS": 4.18, "r²SCAN": 3.72}, {"member": "6.4 Å into the Si₀.₅Ge₀.₅ from interface 1, strained Si₀.₅Ge₀.₅(001) under SiO₂ (at Ge71, which was bonded to two Ge and two Si)", "note": "In r²SCAN charge +1 lies 0.48 eV lower, by its relaxation alone, once the defect has moved to a site nearby, which isn't counted here. In r²SCAN charge 0 lies 0.35 eV lower, by its relaxation alone, once the defect has moved to a site nearby, which isn't counted here. In r²SCAN charge −1 lies 0.30 eV lower, by its relaxation alone, once the defect has moved to a site nearby, which isn't counted here. In r²SCAN charge −2 lies 0.37 eV lower, by its relaxation alone, once the defect has moved to a site nearby, which isn't counted here. In HSE06's charge −4 a neighbouring Ge has moved into the vacant site and left its own, which makes another defect. So a level between such a charge and another joins two different defects. In charge −4 the atoms ended in different forms in HSE06 and r²SCAN, so part of their difference is one of structure.", "HSE06": 3.81, "HISS": 4.25, "r²SCAN": 3.73}, {"member": "4.9 Å into the Si₀.₅Ge₀.₅ from interface 1, strained Si₀.₅Ge₀.₅(001) under SiO₂ (at Ge77, which was bonded to two Ge and two Si)", "note": "In HSE06's charge −2 every held start rebonded, so that the defect left the site at which it was made, or spread into the glass. A level to a charge that stayed includes that rearrangement, which needn't be undone when the carrier returns. In HSE06's charge −2 the defect's rebonding has left Ge67 short of a bond, about 6 Å away and 6.4 Å into the Si₀.₅Ge₀.₅ from interface 1, strained Si₀.₅Ge₀.₅(001) under SiO₂. In HSE06's charge −2 the defect's rebonding has left Ge84 short of a bond, about 4 Å away and 3.9 Å into the Si₀.₅Ge₀.₅ from interface 1, strained Si₀.₅Ge₀.₅(001) under SiO₂. A carrier on such an atom counts as staying at the defect, but the place given and the model of the images don't follow it there. A cell of twice the area moves HSE06's energy of charge −2 by +0.21 eV, so the values aren't converged to better than that.", "HSE06": 3.87, "HISS": 4.17, "r²SCAN": 3.84}], "agreement": {"margin": 0.05, "all methods": {"on_each_member's_sign": {"agree": 3, "disagree": 0}, "on_each_pair's_order": {"agree": 0, "disagree": 1, "too_close_to_tell": 2}}, "HISS against HSE06": {"on_each_member's_sign": {"agree": 3, "disagree": 0}, "on_each_pair's_order": {"agree": 0, "disagree": 1, "too_close_to_tell": 2}, "mean_difference": 0.373, "mean_absolute_difference_as_percent_of_the_mean_size": 9.8, "mean_absolute_difference_in_changes_between_members_as_percent_of_their_mean_size": null}, "r²SCAN against HSE06": {"on_each_member's_sign": {"agree": 3, "disagree": 0}, "on_each_pair's_order": {"agree": 2, "disagree": 0, "too_close_to_tell": 1}, "mean_difference": -0.0633, "mean_absolute_difference_as_percent_of_the_mean_size": 1.7, "mean_absolute_difference_in_changes_between_members_as_percent_of_their_mean_size": null}}}, {"quantity": "the formation energy of charge 0, in eV, with atoms exchanged with their elements", "methods_and_checks": ["Plane-wave PAW DFT, with waves that fade out about a cutoff of 510 eV and end at 561, the one k-point (¼, ¼, ¼) and 0.01 eV of Gaussian smearing. The meta-GGA r²SCAN and the screened hybrid HSE06 each relaxed all the atoms, at a fixed lattice. Each cell is a periodic stack of 200 to 350 atoms or so, and a charge's images are corrected for in a model of layered dielectrics. Each charge has the lowest form that a search found near that site with the charge kept at the defect. Where a level lies outside the stack's gap, one of its charges is only metastable, and may lie several eV over a form that gives its carrier to the bands. A layer's band edges are calculated apart, in the same functional on a k-mesh, and lined up by the potential at its inner atoms. They are the bulk material's, and lack a thin layer's confinement, though a monolayer's are those of the lone sheet. A crystal's have r²SCAN's shift from spin–orbit coupling, which nothing else has, and a glass's lie in the tails of its bands. Against 10 measured levels of dangling bonds at Si and SiC under SiO₂, HSE06 was 0.58 eV off on average (28% of the gap). That failed our check, as it did no better between like cases than predicting no change. On Si its +1/0 levels were on average 0.31 eV too low (28%), and its 0/−1 levels 0.13 eV too high (12%). On SiC those of a C adatom over a second-layer C, which may not be the measured centre, were 2.01 eV too high (62%). Against 46 measured levels of main-group defects in bulk crystals, placed in the middle of such stacks' channels, HSE06 gave a value for 43, and was 0.13 eV off on average (7% of the gap). That missed our marks, but beat predicting no change between like cases. Against 24 measured levels of transition metals placed likewise, HSE06 was 0.18 eV off on average (13% of the gap). That passed our check. Against 9 measured levels in insulators, which are less surely assigned, HSE06 gave a value for 7, and was 0.54 eV off on average (8% of the insulator's calculated gap), mostly too low. That missed our marks, but beat predicting no change between like cases. Against 36 measured valence offsets at insulators, HSE06 was 0.73 eV off on average (36% of their size), mostly too low. That missed our marks, but beat predicting no change between like cases. HSE06's isotropic hyperfine couplings were a median of 22% from 9 measured ones. That missed our marks, but beat predicting no change between like cases. On SiO₂ on strained Si₀.₅Ge₀.₅(001): The disorder of so small a cell leaves a built-in field of about 0.5 V/nm in the film, in HSE06, which shifts its levels with depth."], "members": [{"member": "9.1 Å into the Si₀.₅Ge₀.₅ from interface 2, strained Si₀.₅Ge₀.₅(001) under SiO₂ (at Ge52, which was bonded to two Ge and two Si)", "note": "In r²SCAN charge −2 lies 0.16 eV lower, by its relaxation alone, once the defect has moved to a site nearby, which isn't counted here. A cell of twice the area moves HSE06's energy of charge −1 by +0.18 eV and −2 by +0.25 eV, so the values aren't converged to better than that.", "HSE06": 3.45, "HISS": 4.1, "r²SCAN": 3.28}, {"member": "6.4 Å into the Si₀.₅Ge₀.₅ from interface 1, strained Si₀.₅Ge₀.₅(001) under SiO₂ (at Ge71, which was bonded to two Ge and two Si)", "note": "In r²SCAN charge +1 lies 0.48 eV lower, by its relaxation alone, once the defect has moved to a site nearby, which isn't counted here. In r²SCAN charge 0 lies 0.35 eV lower, by its relaxation alone, once the defect has moved to a site nearby, which isn't counted here. In r²SCAN charge −1 lies 0.30 eV lower, by its relaxation alone, once the defect has moved to a site nearby, which isn't counted here. In r²SCAN charge −2 lies 0.37 eV lower, by its relaxation alone, once the defect has moved to a site nearby, which isn't counted here. In HSE06's charge −4 a neighbouring Ge has moved into the vacant site and left its own, which makes another defect. So a level between such a charge and another joins two different defects. In charge −4 the atoms ended in different forms in HSE06 and r²SCAN, so part of their difference is one of structure.", "HSE06": 3.44, "HISS": 4.11, "r²SCAN": 3.28}, {"member": "4.9 Å into the Si₀.₅Ge₀.₅ from interface 1, strained Si₀.₅Ge₀.₅(001) under SiO₂ (at Ge77, which was bonded to two Ge and two Si)", "note": "In HSE06's charge −2 every held start rebonded, so that the defect left the site at which it was made, or spread into the glass. A level to a charge that stayed includes that rearrangement, which needn't be undone when the carrier returns. In HSE06's charge −2 the defect's rebonding has left Ge67 short of a bond, about 6 Å away and 6.4 Å into the Si₀.₅Ge₀.₅ from interface 1, strained Si₀.₅Ge₀.₅(001) under SiO₂. In HSE06's charge −2 the defect's rebonding has left Ge84 short of a bond, about 4 Å away and 3.9 Å into the Si₀.₅Ge₀.₅ from interface 1, strained Si₀.₅Ge₀.₅(001) under SiO₂. A carrier on such an atom counts as staying at the defect, but the place given and the model of the images don't follow it there. A cell of twice the area moves HSE06's energy of charge −2 by +0.21 eV, so the values aren't converged to better than that.", "HSE06": 3.49, "HISS": 4.1, "r²SCAN": 3.33}, {"member": "3.7 Å into the Si₀.₅Ge₀.₅ from interface 1, strained Si₀.₅Ge₀.₅(001) under SiO₂ (at Ge86, which was bonded to three Si and one Ge)", "HSE06": 2.13, "HISS": 2.58, "r²SCAN": 2.18}, {"member": "2.1 Å into the Si₀.₅Ge₀.₅ from interface 1, strained Si₀.₅Ge₀.₅(001) under SiO₂ (at Ge95, which was bonded to two Ge and two Si)", "note": "In HSE06's charge 0, −1 and −2 a neighbouring Si has moved into the vacant site and left its own, which makes another defect. In HSE06 these atoms have left their sites in the clean stack, by up to 2.2 Å: in charge 0 and −1, O208. The energies and levels of such a charge include that rearrangement. In HSE06's charge 0 and −1 the defect's rebonding has left Si99 short of a bond, about 4 Å away and 0.9 Å into the Si₀.₅Ge₀.₅ from interface 1, strained Si₀.₅Ge₀.₅(001) under SiO₂. In charge −1 an unpaired electron is centred there. In HSE06's charge −2 the defect's rebonding has left Ge82 short of a bond, about 5 Å away and 3.3 Å into the Si₀.₅Ge₀.₅ from interface 1, strained Si₀.₅Ge₀.₅(001) under SiO₂. A carrier on such an atom counts as staying at the defect, but the place given and the model of the images don't follow it there. ", "HSE06": 1.75, "HISS": 2.03, "r²SCAN": 1.73}], "agreement": {"margin": 0.05, "all methods": {"on_each_member's_sign": {"agree": 5, "disagree": 0}, "on_each_pair's_order": {"agree": 7, "disagree": 0, "too_close_to_tell": 3}}, "HISS against HSE06": {"on_each_member's_sign": {"agree": 5, "disagree": 0}, "on_each_pair's_order": {"agree": 7, "disagree": 0, "too_close_to_tell": 3}, "mean_difference": 0.532, "mean_absolute_difference_as_percent_of_the_mean_size": 18.7, "mean_absolute_difference_in_changes_between_members_as_percent_of_their_mean_size": 20.4}, "r²SCAN against HSE06": {"on_each_member's_sign": {"agree": 5, "disagree": 0}, "on_each_pair's_order": {"agree": 7, "disagree": 0, "too_close_to_tell": 3}, "mean_difference": -0.092, "mean_absolute_difference_as_percent_of_the_mean_size": 3.9, "mean_absolute_difference_in_changes_between_members_as_percent_of_their_mean_size": 12.1}}}, {"quantity": "the formation energy of charge −1, in eV, with atoms exchanged with their elements and the Fermi level at the valence edge of Si₀.₅Ge₀.₅", "methods_and_checks": ["Plane-wave PAW DFT, with waves that fade out about a cutoff of 510 eV and end at 561, the one k-point (¼, ¼, ¼) and 0.01 eV of Gaussian smearing. The meta-GGA r²SCAN and the screened hybrid HSE06 each relaxed all the atoms, at a fixed lattice. Each cell is a periodic stack of 200 to 350 atoms or so, and a charge's images are corrected for in a model of layered dielectrics. Each charge has the lowest form that a search found near that site with the charge kept at the defect. Where a level lies outside the stack's gap, one of its charges is only metastable, and may lie several eV over a form that gives its carrier to the bands. A layer's band edges are calculated apart, in the same functional on a k-mesh, and lined up by the potential at its inner atoms. They are the bulk material's, and lack a thin layer's confinement, though a monolayer's are those of the lone sheet. A crystal's have r²SCAN's shift from spin–orbit coupling, which nothing else has, and a glass's lie in the tails of its bands. Against 10 measured levels of dangling bonds at Si and SiC under SiO₂, HSE06 was 0.58 eV off on average (28% of the gap). That failed our check, as it did no better between like cases than predicting no change. On Si its +1/0 levels were on average 0.31 eV too low (28%), and its 0/−1 levels 0.13 eV too high (12%). On SiC those of a C adatom over a second-layer C, which may not be the measured centre, were 2.01 eV too high (62%). Against 46 measured levels of main-group defects in bulk crystals, placed in the middle of such stacks' channels, HSE06 gave a value for 43, and was 0.13 eV off on average (7% of the gap). That missed our marks, but beat predicting no change between like cases. Against 24 measured levels of transition metals placed likewise, HSE06 was 0.18 eV off on average (13% of the gap). That passed our check. Against 9 measured levels in insulators, which are less surely assigned, HSE06 gave a value for 7, and was 0.54 eV off on average (8% of the insulator's calculated gap), mostly too low. That missed our marks, but beat predicting no change between like cases. Against 36 measured valence offsets at insulators, HSE06 was 0.73 eV off on average (36% of their size), mostly too low. That missed our marks, but beat predicting no change between like cases. HSE06's isotropic hyperfine couplings were a median of 22% from 9 measured ones. That missed our marks, but beat predicting no change between like cases. On SiO₂ on strained Si₀.₅Ge₀.₅(001): The disorder of so small a cell leaves a built-in field of about 0.5 V/nm in the film, in HSE06, which shifts its levels with depth."], "members": [{"member": "9.1 Å into the Si₀.₅Ge₀.₅ from interface 2, strained Si₀.₅Ge₀.₅(001) under SiO₂ (at Ge52, which was bonded to two Ge and two Si)", "note": "In r²SCAN charge −2 lies 0.16 eV lower, by its relaxation alone, once the defect has moved to a site nearby, which isn't counted here. A cell of twice the area moves HSE06's energy of charge −1 by +0.18 eV and −2 by +0.25 eV, so the values aren't converged to better than that.", "HSE06": 3.6, "HISS": 4.45, "r²SCAN": 3.22}, {"member": "6.4 Å into the Si₀.₅Ge₀.₅ from interface 1, strained Si₀.₅Ge₀.₅(001) under SiO₂ (at Ge71, which was bonded to two Ge and two Si)", "note": "In r²SCAN charge +1 lies 0.48 eV lower, by its relaxation alone, once the defect has moved to a site nearby, which isn't counted here. In r²SCAN charge 0 lies 0.35 eV lower, by its relaxation alone, once the defect has moved to a site nearby, which isn't counted here. In r²SCAN charge −1 lies 0.30 eV lower, by its relaxation alone, once the defect has moved to a site nearby, which isn't counted here. In r²SCAN charge −2 lies 0.37 eV lower, by its relaxation alone, once the defect has moved to a site nearby, which isn't counted here. In HSE06's charge −4 a neighbouring Ge has moved into the vacant site and left its own, which makes another defect. So a level between such a charge and another joins two different defects. In charge −4 the atoms ended in different forms in HSE06 and r²SCAN, so part of their difference is one of structure.", "HSE06": 3.63, "HISS": 4.51, "r²SCAN": 3.25}, {"member": "4.9 Å into the Si₀.₅Ge₀.₅ from interface 1, strained Si₀.₅Ge₀.₅(001) under SiO₂ (at Ge77, which was bonded to two Ge and two Si)", "note": "In HSE06's charge −2 every held start rebonded, so that the defect left the site at which it was made, or spread into the glass. A level to a charge that stayed includes that rearrangement, which needn't be undone when the carrier returns. In HSE06's charge −2 the defect's rebonding has left Ge67 short of a bond, about 6 Å away and 6.4 Å into the Si₀.₅Ge₀.₅ from interface 1, strained Si₀.₅Ge₀.₅(001) under SiO₂. In HSE06's charge −2 the defect's rebonding has left Ge84 short of a bond, about 4 Å away and 3.9 Å into the Si₀.₅Ge₀.₅ from interface 1, strained Si₀.₅Ge₀.₅(001) under SiO₂. A carrier on such an atom counts as staying at the defect, but the place given and the model of the images don't follow it there. A cell of twice the area moves HSE06's energy of charge −2 by +0.21 eV, so the values aren't converged to better than that.", "HSE06": 3.55, "HISS": 4.34, "r²SCAN": 3.2}, {"member": "3.7 Å into the Si₀.₅Ge₀.₅ from interface 1, strained Si₀.₅Ge₀.₅(001) under SiO₂ (at Ge86, which was bonded to three Si and one Ge)", "HSE06": 2.7, "HISS": 3.36, "r²SCAN": 2.47}, {"member": "2.1 Å into the Si₀.₅Ge₀.₅ from interface 1, strained Si₀.₅Ge₀.₅(001) under SiO₂ (at Ge95, which was bonded to two Ge and two Si)", "note": "In HSE06's charge 0, −1 and −2 a neighbouring Si has moved into the vacant site and left its own, which makes another defect. In HSE06 these atoms have left their sites in the clean stack, by up to 2.2 Å: in charge 0 and −1, O208. The energies and levels of such a charge include that rearrangement. In HSE06's charge 0 and −1 the defect's rebonding has left Si99 short of a bond, about 4 Å away and 0.9 Å into the Si₀.₅Ge₀.₅ from interface 1, strained Si₀.₅Ge₀.₅(001) under SiO₂. In charge −1 an unpaired electron is centred there. In HSE06's charge −2 the defect's rebonding has left Ge82 short of a bond, about 5 Å away and 3.3 Å into the Si₀.₅Ge₀.₅ from interface 1, strained Si₀.₅Ge₀.₅(001) under SiO₂. A carrier on such an atom counts as staying at the defect, but the place given and the model of the images don't follow it there. ", "HSE06": 1.98, "HISS": 2.38, "r²SCAN": 1.71}], "agreement": {"margin": 0.05, "all methods": {"on_each_member's_sign": {"agree": 5, "disagree": 0}, "on_each_pair's_order": {"agree": 7, "disagree": 0, "too_close_to_tell": 3}}, "HISS against HSE06": {"on_each_member's_sign": {"agree": 5, "disagree": 0}, "on_each_pair's_order": {"agree": 8, "disagree": 0, "too_close_to_tell": 2}, "mean_difference": 0.716, "mean_absolute_difference_as_percent_of_the_mean_size": 23.2, "mean_absolute_difference_in_changes_between_members_as_percent_of_their_mean_size": 27.4}, "r²SCAN against HSE06": {"on_each_member's_sign": {"agree": 5, "disagree": 0}, "on_each_pair's_order": {"agree": 7, "disagree": 0, "too_close_to_tell": 3}, "mean_difference": -0.322, "mean_absolute_difference_as_percent_of_the_mean_size": 10.4, "mean_absolute_difference_in_changes_between_members_as_percent_of_their_mean_size": 9.8}}}, {"quantity": "the formation energy of charge −2, in eV, with atoms exchanged with their elements and the Fermi level at the valence edge of Si₀.₅Ge₀.₅", "methods_and_checks": ["Plane-wave PAW DFT, with waves that fade out about a cutoff of 510 eV and end at 561, the one k-point (¼, ¼, ¼) and 0.01 eV of Gaussian smearing. The meta-GGA r²SCAN and the screened hybrid HSE06 each relaxed all the atoms, at a fixed lattice. Each cell is a periodic stack of 200 to 350 atoms or so, and a charge's images are corrected for in a model of layered dielectrics. Each charge has the lowest form that a search found near that site with the charge kept at the defect. Where a level lies outside the stack's gap, one of its charges is only metastable, and may lie several eV over a form that gives its carrier to the bands. A layer's band edges are calculated apart, in the same functional on a k-mesh, and lined up by the potential at its inner atoms. They are the bulk material's, and lack a thin layer's confinement, though a monolayer's are those of the lone sheet. A crystal's have r²SCAN's shift from spin–orbit coupling, which nothing else has, and a glass's lie in the tails of its bands. Against 10 measured levels of dangling bonds at Si and SiC under SiO₂, HSE06 was 0.58 eV off on average (28% of the gap). That failed our check, as it did no better between like cases than predicting no change. On Si its +1/0 levels were on average 0.31 eV too low (28%), and its 0/−1 levels 0.13 eV too high (12%). On SiC those of a C adatom over a second-layer C, which may not be the measured centre, were 2.01 eV too high (62%). Against 46 measured levels of main-group defects in bulk crystals, placed in the middle of such stacks' channels, HSE06 gave a value for 43, and was 0.13 eV off on average (7% of the gap). That missed our marks, but beat predicting no change between like cases. Against 24 measured levels of transition metals placed likewise, HSE06 was 0.18 eV off on average (13% of the gap). That passed our check. Against 9 measured levels in insulators, which are less surely assigned, HSE06 gave a value for 7, and was 0.54 eV off on average (8% of the insulator's calculated gap), mostly too low. That missed our marks, but beat predicting no change between like cases. Against 36 measured valence offsets at insulators, HSE06 was 0.73 eV off on average (36% of their size), mostly too low. That missed our marks, but beat predicting no change between like cases. HSE06's isotropic hyperfine couplings were a median of 22% from 9 measured ones. That missed our marks, but beat predicting no change between like cases. On SiO₂ on strained Si₀.₅Ge₀.₅(001): The disorder of so small a cell leaves a built-in field of about 0.5 V/nm in the film, in HSE06, which shifts its levels with depth."], "members": [{"member": "9.1 Å into the Si₀.₅Ge₀.₅ from interface 2, strained Si₀.₅Ge₀.₅(001) under SiO₂ (at Ge52, which was bonded to two Ge and two Si)", "note": "In r²SCAN charge −2 lies 0.16 eV lower, by its relaxation alone, once the defect has moved to a site nearby, which isn't counted here. A cell of twice the area moves HSE06's energy of charge −1 by +0.18 eV and −2 by +0.25 eV, so the values aren't converged to better than that.", "HSE06": 4.1, "HISS": 5.25, "r²SCAN": 3.56}, {"member": "6.4 Å into the Si₀.₅Ge₀.₅ from interface 1, strained Si₀.₅Ge₀.₅(001) under SiO₂ (at Ge71, which was bonded to two Ge and two Si)", "note": "In r²SCAN charge +1 lies 0.48 eV lower, by its relaxation alone, once the defect has moved to a site nearby, which isn't counted here. In r²SCAN charge 0 lies 0.35 eV lower, by its relaxation alone, once the defect has moved to a site nearby, which isn't counted here. In r²SCAN charge −1 lies 0.30 eV lower, by its relaxation alone, once the defect has moved to a site nearby, which isn't counted here. In r²SCAN charge −2 lies 0.37 eV lower, by its relaxation alone, once the defect has moved to a site nearby, which isn't counted here. In HSE06's charge −4 a neighbouring Ge has moved into the vacant site and left its own, which makes another defect. So a level between such a charge and another joins two different defects. In charge −4 the atoms ended in different forms in HSE06 and r²SCAN, so part of their difference is one of structure.", "HSE06": 4.13, "HISS": 5.3, "r²SCAN": 3.57}, {"member": "4.9 Å into the Si₀.₅Ge₀.₅ from interface 1, strained Si₀.₅Ge₀.₅(001) under SiO₂ (at Ge77, which was bonded to two Ge and two Si)", "note": "In HSE06's charge −2 every held start rebonded, so that the defect left the site at which it was made, or spread into the glass. A level to a charge that stayed includes that rearrangement, which needn't be undone when the carrier returns. In HSE06's charge −2 the defect's rebonding has left Ge67 short of a bond, about 6 Å away and 6.4 Å into the Si₀.₅Ge₀.₅ from interface 1, strained Si₀.₅Ge₀.₅(001) under SiO₂. In HSE06's charge −2 the defect's rebonding has left Ge84 short of a bond, about 4 Å away and 3.9 Å into the Si₀.₅Ge₀.₅ from interface 1, strained Si₀.₅Ge₀.₅(001) under SiO₂. A carrier on such an atom counts as staying at the defect, but the place given and the model of the images don't follow it there. A cell of twice the area moves HSE06's energy of charge −2 by +0.21 eV, so the values aren't converged to better than that.", "HSE06": 3.78, "HISS": 4.87, "r²SCAN": 3.27}, {"member": "3.7 Å into the Si₀.₅Ge₀.₅ from interface 1, strained Si₀.₅Ge₀.₅(001) under SiO₂ (at Ge86, which was bonded to three Si and one Ge)", "HSE06": 3.42, "HISS": 4.41, "r²SCAN": 2.96}, {"member": "2.1 Å into the Si₀.₅Ge₀.₅ from interface 1, strained Si₀.₅Ge₀.₅(001) under SiO₂ (at Ge95, which was bonded to two Ge and two Si)", "note": "In HSE06's charge 0, −1 and −2 a neighbouring Si has moved into the vacant site and left its own, which makes another defect. In HSE06 these atoms have left their sites in the clean stack, by up to 2.2 Å: in charge 0 and −1, O208. The energies and levels of such a charge include that rearrangement. In HSE06's charge 0 and −1 the defect's rebonding has left Si99 short of a bond, about 4 Å away and 0.9 Å into the Si₀.₅Ge₀.₅ from interface 1, strained Si₀.₅Ge₀.₅(001) under SiO₂. In charge −1 an unpaired electron is centred there. In HSE06's charge −2 the defect's rebonding has left Ge82 short of a bond, about 5 Å away and 3.3 Å into the Si₀.₅Ge₀.₅ from interface 1, strained Si₀.₅Ge₀.₅(001) under SiO₂. A carrier on such an atom counts as staying at the defect, but the place given and the model of the images don't follow it there. ", "HSE06": 2.59, "HISS": 3.49, "r²SCAN": 2.1}], "agreement": {"margin": 0.05, "all methods": {"on_each_member's_sign": {"agree": 5, "disagree": 0}, "on_each_pair's_order": {"agree": 9, "disagree": 0, "too_close_to_tell": 1}}, "HISS against HSE06": {"on_each_member's_sign": {"agree": 5, "disagree": 0}, "on_each_pair's_order": {"agree": 9, "disagree": 0, "too_close_to_tell": 1}, "mean_difference": 1.06, "mean_absolute_difference_as_percent_of_the_mean_size": 29.4, "mean_absolute_difference_in_changes_between_members_as_percent_of_their_mean_size": 18.6}, "r²SCAN against HSE06": {"on_each_member's_sign": {"agree": 5, "disagree": 0}, "on_each_pair's_order": {"agree": 9, "disagree": 0, "too_close_to_tell": 1}, "mean_difference": -0.512, "mean_absolute_difference_as_percent_of_the_mean_size": 14.2, "mean_absolute_difference_in_changes_between_members_as_percent_of_their_mean_size": 6.6}}}, {"quantity": "the formation energy of charge −3, in eV, with atoms exchanged with their elements and the Fermi level at the valence edge of Si₀.₅Ge₀.₅", "methods_and_checks": ["Plane-wave PAW DFT, with waves that fade out about a cutoff of 510 eV and end at 561, the one k-point (¼, ¼, ¼) and 0.01 eV of Gaussian smearing. The meta-GGA r²SCAN and the screened hybrid HSE06 each relaxed all the atoms, at a fixed lattice. Each cell is a periodic stack of 200 to 350 atoms or so, and a charge's images are corrected for in a model of layered dielectrics. Each charge has the lowest form that a search found near that site with the charge kept at the defect. Where a level lies outside the stack's gap, one of its charges is only metastable, and may lie several eV over a form that gives its carrier to the bands. A layer's band edges are calculated apart, in the same functional on a k-mesh, and lined up by the potential at its inner atoms. They are the bulk material's, and lack a thin layer's confinement, though a monolayer's are those of the lone sheet. A crystal's have r²SCAN's shift from spin–orbit coupling, which nothing else has, and a glass's lie in the tails of its bands. Against 10 measured levels of dangling bonds at Si and SiC under SiO₂, HSE06 was 0.58 eV off on average (28% of the gap). That failed our check, as it did no better between like cases than predicting no change. On Si its +1/0 levels were on average 0.31 eV too low (28%), and its 0/−1 levels 0.13 eV too high (12%). On SiC those of a C adatom over a second-layer C, which may not be the measured centre, were 2.01 eV too high (62%). Against 46 measured levels of main-group defects in bulk crystals, placed in the middle of such stacks' channels, HSE06 gave a value for 43, and was 0.13 eV off on average (7% of the gap). That missed our marks, but beat predicting no change between like cases. Against 24 measured levels of transition metals placed likewise, HSE06 was 0.18 eV off on average (13% of the gap). That passed our check. Against 9 measured levels in insulators, which are less surely assigned, HSE06 gave a value for 7, and was 0.54 eV off on average (8% of the insulator's calculated gap), mostly too low. That missed our marks, but beat predicting no change between like cases. Against 36 measured valence offsets at insulators, HSE06 was 0.73 eV off on average (36% of their size), mostly too low. That missed our marks, but beat predicting no change between like cases. HSE06's isotropic hyperfine couplings were a median of 22% from 9 measured ones. That missed our marks, but beat predicting no change between like cases. On SiO₂ on strained Si₀.₅Ge₀.₅(001): The disorder of so small a cell leaves a built-in field of about 0.5 V/nm in the film, in HSE06, which shifts its levels with depth."], "members": [{"member": "9.1 Å into the Si₀.₅Ge₀.₅ from interface 2, strained Si₀.₅Ge₀.₅(001) under SiO₂ (at Ge52, which was bonded to two Ge and two Si)", "note": "In r²SCAN charge −2 lies 0.16 eV lower, by its relaxation alone, once the defect has moved to a site nearby, which isn't counted here. A cell of twice the area moves HSE06's energy of charge −1 by +0.18 eV and −2 by +0.25 eV, so the values aren't converged to better than that.", "HSE06": 5.1, "HISS": 6.5, "r²SCAN": 4.33}, {"member": "6.4 Å into the Si₀.₅Ge₀.₅ from interface 1, strained Si₀.₅Ge₀.₅(001) under SiO₂ (at Ge71, which was bonded to two Ge and two Si)", "note": "In r²SCAN charge +1 lies 0.48 eV lower, by its relaxation alone, once the defect has moved to a site nearby, which isn't counted here. In r²SCAN charge 0 lies 0.35 eV lower, by its relaxation alone, once the defect has moved to a site nearby, which isn't counted here. In r²SCAN charge −1 lies 0.30 eV lower, by its relaxation alone, once the defect has moved to a site nearby, which isn't counted here. In r²SCAN charge −2 lies 0.37 eV lower, by its relaxation alone, once the defect has moved to a site nearby, which isn't counted here. In HSE06's charge −4 a neighbouring Ge has moved into the vacant site and left its own, which makes another defect. So a level between such a charge and another joins two different defects. In charge −4 the atoms ended in different forms in HSE06 and r²SCAN, so part of their difference is one of structure.", "HSE06": 5.1, "HISS": 6.52, "r²SCAN": 4.31}], "agreement": {"margin": 0.05, "all methods": {"on_each_member's_sign": {"agree": 2, "disagree": 0}, "on_each_pair's_order": {"agree": 0, "disagree": 0, "too_close_to_tell": 1}}, "HISS against HSE06": {"on_each_member's_sign": {"agree": 2, "disagree": 0}, "on_each_pair's_order": {"agree": 0, "disagree": 0, "too_close_to_tell": 1}, "mean_difference": 1.41, "mean_absolute_difference_as_percent_of_the_mean_size": 27.6, "mean_absolute_difference_in_changes_between_members_as_percent_of_their_mean_size": null}, "r²SCAN against HSE06": {"on_each_member's_sign": {"agree": 2, "disagree": 0}, "on_each_pair's_order": {"agree": 0, "disagree": 0, "too_close_to_tell": 1}, "mean_difference": -0.78, "mean_absolute_difference_as_percent_of_the_mean_size": 15.3, "mean_absolute_difference_in_changes_between_members_as_percent_of_their_mean_size": null}}}, {"quantity": "the formation energy of charge −4, in eV, with atoms exchanged with their elements and the Fermi level at the valence edge of Si₀.₅Ge₀.₅", "methods_and_checks": ["Plane-wave PAW DFT, with waves that fade out about a cutoff of 510 eV and end at 561, the one k-point (¼, ¼, ¼) and 0.01 eV of Gaussian smearing. The meta-GGA r²SCAN and the screened hybrid HSE06 each relaxed all the atoms, at a fixed lattice. Each cell is a periodic stack of 200 to 350 atoms or so, and a charge's images are corrected for in a model of layered dielectrics. Each charge has the lowest form that a search found near that site with the charge kept at the defect. Where a level lies outside the stack's gap, one of its charges is only metastable, and may lie several eV over a form that gives its carrier to the bands. A layer's band edges are calculated apart, in the same functional on a k-mesh, and lined up by the potential at its inner atoms. They are the bulk material's, and lack a thin layer's confinement, though a monolayer's are those of the lone sheet. A crystal's have r²SCAN's shift from spin–orbit coupling, which nothing else has, and a glass's lie in the tails of its bands. Against 10 measured levels of dangling bonds at Si and SiC under SiO₂, HSE06 was 0.58 eV off on average (28% of the gap). That failed our check, as it did no better between like cases than predicting no change. On Si its +1/0 levels were on average 0.31 eV too low (28%), and its 0/−1 levels 0.13 eV too high (12%). On SiC those of a C adatom over a second-layer C, which may not be the measured centre, were 2.01 eV too high (62%). Against 46 measured levels of main-group defects in bulk crystals, placed in the middle of such stacks' channels, HSE06 gave a value for 43, and was 0.13 eV off on average (7% of the gap). That missed our marks, but beat predicting no change between like cases. Against 24 measured levels of transition metals placed likewise, HSE06 was 0.18 eV off on average (13% of the gap). That passed our check. Against 9 measured levels in insulators, which are less surely assigned, HSE06 gave a value for 7, and was 0.54 eV off on average (8% of the insulator's calculated gap), mostly too low. That missed our marks, but beat predicting no change between like cases. Against 36 measured valence offsets at insulators, HSE06 was 0.73 eV off on average (36% of their size), mostly too low. That missed our marks, but beat predicting no change between like cases. HSE06's isotropic hyperfine couplings were a median of 22% from 9 measured ones. That missed our marks, but beat predicting no change between like cases. On SiO₂ on strained Si₀.₅Ge₀.₅(001): The disorder of so small a cell leaves a built-in field of about 0.5 V/nm in the film, in HSE06, which shifts its levels with depth."], "members": [{"member": "9.1 Å into the Si₀.₅Ge₀.₅ from interface 2, strained Si₀.₅Ge₀.₅(001) under SiO₂ (at Ge52, which was bonded to two Ge and two Si)", "note": "In r²SCAN charge −2 lies 0.16 eV lower, by its relaxation alone, once the defect has moved to a site nearby, which isn't counted here. A cell of twice the area moves HSE06's energy of charge −1 by +0.18 eV and −2 by +0.25 eV, so the values aren't converged to better than that.", "HSE06": 6.4, "HISS": 8.14, "r²SCAN": 5.38}, {"member": "6.4 Å into the Si₀.₅Ge₀.₅ from interface 1, strained Si₀.₅Ge₀.₅(001) under SiO₂ (at Ge71, which was bonded to two Ge and two Si)", "note": "In r²SCAN charge +1 lies 0.48 eV lower, by its relaxation alone, once the defect has moved to a site nearby, which isn't counted here. In r²SCAN charge 0 lies 0.35 eV lower, by its relaxation alone, once the defect has moved to a site nearby, which isn't counted here. In r²SCAN charge −1 lies 0.30 eV lower, by its relaxation alone, once the defect has moved to a site nearby, which isn't counted here. In r²SCAN charge −2 lies 0.37 eV lower, by its relaxation alone, once the defect has moved to a site nearby, which isn't counted here. In HSE06's charge −4 a neighbouring Ge has moved into the vacant site and left its own, which makes another defect. So a level between such a charge and another joins two different defects. In charge −4 the atoms ended in different forms in HSE06 and r²SCAN, so part of their difference is one of structure.", "HSE06": 6.31, "HISS": 8.08, "r²SCAN": 5.24}], "agreement": {"margin": 0.05, "all methods": {"on_each_member's_sign": {"agree": 2, "disagree": 0}, "on_each_pair's_order": {"agree": 1, "disagree": 0}}, "HISS against HSE06": {"on_each_member's_sign": {"agree": 2, "disagree": 0}, "on_each_pair's_order": {"agree": 1, "disagree": 0}, "mean_difference": 1.76, "mean_absolute_difference_as_percent_of_the_mean_size": 27.6, "mean_absolute_difference_in_changes_between_members_as_percent_of_their_mean_size": 33.3}, "r²SCAN against HSE06": {"on_each_member's_sign": {"agree": 2, "disagree": 0}, "on_each_pair's_order": {"agree": 1, "disagree": 0}, "mean_difference": -1.04, "mean_absolute_difference_as_percent_of_the_mean_size": 16.4, "mean_absolute_difference_in_changes_between_members_as_percent_of_their_mean_size": 55.6}}}]}